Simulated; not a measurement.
{"formula": "CaAu2F12", "space_group": "P-4m2", "property": "Pockels effect", "method": {"name": "r²SCAN perturbation theory for χ⁽²⁾, the Raman tensors and the Born charges, and r²SCAN+rVV10 finite displacements for the vibrations at Γ, in a clamped cell at 0 K and at low optical frequency", "program": "The DFT code, with our own scripts for combining those by Veithen, Gonze and Ghosez's formula", "known_error": "In our tests of χ⁽²⁾, from which the electrons' part follows, on 17 crystals with gaps over 1.5 eV in r²SCAN, a main entry was typically 15% from the one measured with infrared light and at worst 3 times it, in NaNO₂, and small entries were far rougher."}, "notes": ["The electrons' response keeps r²SCAN's own gap, which is about 2.2 eV on its k-mesh, though a mesh can miss the band edges. The electrons' part of r doesn't rest on the vibrations, and is given for its own best directions.", "The values leave out spin–orbit coupling.", "The remaining notes are on the crystal's structure and ground state.", "A real form can lie above another if it is made at high pressure or temperature. DFT can also misrank two forms, as r²SCAN puts rutile above anatase, and hcp Co above bcc.", "In our tests on compounds of Rh, Ir, Pd, Pt or Au with oxygen or a halogen, the gap in r²SCAN+rVV10 was typically 30 to 50% narrower than HSE06's, which may itself be too wide."], "values": {"largest_r_pm_per_V": null, "largest_n3r_pm_per_V": null, "largest_n3r_over_the_permittivity_along_the_field_pm_per_V": null, "largest_electrons_part_pm_per_V": 0.32, "refractive_indices_for_light_polarised": {"across c": 1.599, "along c": 1.594}}, "structure": {"cell": {"a": 6.015, "c": 6.465}, "sites": [["Ca", "1a", 0, 0, 0], ["Au", "2g", 0, 0.5, 0.2391], ["F", "2g", 0, 0.5, 0.5316], ["F", "2g", 0, 0.5, 0.9435], ["F", "8l", 0.2066, 0.2579, 0.2282]], "relaxed_in": "r²SCAN+rVV10", "starting_structure": "a calculated one from the Materials Project"}, "ground_state": {"method": "r²SCAN+rVV10", "program": "dft", "energy_above_hull_meV_per_atom": 34, "magnetic_order": "none"}, "notes_on_the_results": {"notes": ["No r is given. A vibration at Γ is imaginary, at 47i cm⁻¹, so in r²SCAN+rVV10 the crystal would distort, unless zero-point motion or heat holds it. The ions' response is given only at a minimum. That vibration's kinetic energy is 79% F and 14% Ca. Moving the atoms along the vibration at 47i cm⁻¹ would lower the space group to Pm or C2, or further, depending on how its components are combined.", "The remaining notes are on the crystal's structure and ground state.", "The crystal lies 34 meV per atom above another structure of this formula, one built by analogy in space group C2."]}, "run_times": {"this_property": ["r²SCAN DFPT Raman tensors and χ⁽²⁾ with their ground state (15 atoms, 4×4×4 k-mesh, further k-points of its own for the field's response): 2.4 min on 16 vCPUs (AMD EPYC).", "r²SCAN+rVV10 finite-difference Γ-point phonons with their ground state (15 atoms, 5×5×5 k-mesh): 1.8 min on 16 vCPUs (AMD EPYC).", "r²SCAN DFPT permittivity and Born charges with their ground state (15 atoms, 5×5×5 k-mesh, further k-points of its own for the field's response): 20 s on 16 vCPUs (AMD EPYC).", "Together these used 72 vCPU-minutes."]}}